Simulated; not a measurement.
{"material": "amorphous Si₆₁Al₃₉ oxynitride with 54% N", "family": "silicate glasses and oxynitrides", "design": {"base": "Si", "second": "Al", "second_percent": 39, "third": null, "third_percent": 0, "fourth": null, "fourth_percent": 0, "nitrogen": 54}, "nominal_atomic_percent": {"Al": 16.11, "N": 31.7, "O": 27.0, "Si": 25.19}, "method": "One cell of this glass, which learned potentials quenched from the melt and DFT then relaxed. One cell's values scatter about the glass's. Springs kept the hot anions from pairing. So fast a quench leaves more disorder than a real glass has, and the composition may really crystallise or unmix. VASP then calculated the cells in r²SCAN+rVV10 at one k-point, without spin. A cell counts as relaxed if no force is over 0.15 eV/Å. A learned potential proposes how the ions follow a strain or a field, and directions in which it slides are pinned. That can leave one cell's modulus a fifth too high. The moduli are Voigt's averages, an upper bound. Neighbours are counted within 1.32 times the cation's usual distance to its three nearest anions, and their means are over the cations. The mean bond length averages each kind of bond's median. The formation energy is from the elements' crystals and molecules, whose runs had their own cutoff and k-meshes, with no correction. The electrons' responses are plain r²SCAN's. The spectrum is of independent electrons on a finer mesh, with the empty bands raised by HSE06's shift. Tauc's line is fitted where α is 30,000 to 200,000 per cm, and no gap is given where it ends well below the cells' lowest transitions. The index is at 633 nm, from ε∞ in a finite field, with that spectrum's dispersion.", "check_against_measurements": {"summary": "Against measurements on dense films and bulk glasses of oxides and oxynitrides, this method's mean error, and its root-mean-square error in a change, were: density 1% low and 5% (45 cases); Young's modulus 18% low and 21% (29 cases); index 1% high and 3% (34 cases); dielectric constant κ 3% low and 37% (76 cases); Tauc gap 13% low and 23% (31 cases, and 1 with no value). Over amorphous materials of all sorts, they were 1% high and 2% for 50 bond lengths, and 1% high and 13% for 53 coordination numbers. No formation energy or thermal conductivity was compared.", "properties": {"density": {"bar": "met", "least_change_taken_as_resolved": "12%"}, "Young's modulus": {"bar": "missed, with an error in a change of 21% (23% among films), against a bar of 11% and 64% for predicting no change", "least_change_taken_as_resolved": "26%"}, "refractive index": {"bar": "missed, with an error in a change of 4.1% among films, against a bar of 3.5% and 19% for predicting no change", "least_change_taken_as_resolved": "7%"}, "dielectric constant κ": {"bar": "missed, with an error in a change of 37% (45% among films), against a bar of 15% and 90% for predicting no change", "least_change_taken_as_resolved": "45%"}, "Tauc gap": {"bar": "missed, with an error in a change of 23%, against a bar of 9% and 39% for predicting no change", "least_change_taken_as_resolved": "26%"}, "mean bond length": {"bar": "missed, with an error in a change of 2.7% among films, against a bar of 2% and 22% for predicting no change", "least_change_taken_as_resolved": "4%"}, "mean coordination number": {"bar": "missed, with an error in a change of 13% (15% among films), against a bar of 10% and 69% for predicting no change", "least_change_taken_as_resolved": "17%"}}}, "atoms_in_the_cell": {"Al": 16, "N": 32, "O": 26, "Si": 25}, "density_g_per_cm3": 2.948, "youngs_modulus_gpa": 184.352, "mean_coordination": 4.098, "mean_bond_length_angstrom": 1.768, "formation_energy_ev_per_atom": -1.945, "static_dielectric_constant": 7.888, "refractive_index": 1.85, "tauc_gap_ev": 4.819, "bulk_modulus_gpa": 129.447, "shear_modulus_gpa": 73.003, "electronic_dielectric_constant": 3.344, "hse06_gap_between_levels_at_gamma_ev": 3.976, "failures": [], "structure_from_the_learned_potential": {"cubic_cell_side_angstrom": 10.412, "positions_angstrom": {"Al": [[10.244, 4.174, 2.53], [10.009, 6.807, 10.026], [3.537, 9.917, 8.023], [5.042, 0.024, 4.905], [0.489, 0.421, 0.358], [2.626, 2.889, 4.987], [2.972, 2.388, 10.162], [2.419, 8.287, 9.735], [5.377, 6.111, 1.205], [5.597, 4.006, 7.18], [3.075, 7.968, 4.037], [9.444, 4.521, 8.271], [5.35, 7.618, 8.622], [7.017, 2.345, 9.573], [10.029, 1.789, 4.75], [1.393, 1.711, 7.545]], "N": [[6.97, 6.796, 5.091], [1.9, 9.045, 5.068], [7.512, 8.722, 2.907], [8.905, 3.374, 1.588], [9.861, 7.774, 1.33], [6.714, 5.389, 7.594], [3.891, 5.077, 1.626], [0.087, 0.649, 8.521], [3.086, 1.387, 8.317], [8.576, 5.541, 9.848], [4.915, 0.087, 6.892], [9.413, 0.228, 1.372], [1.818, 6.843, 0.214], [2.598, 4.188, 9.821], [8.853, 1.441, 6.259], [8.6, 1.279, 3.693], [9.152, 5.051, 6.452], [6.171, 1.452, 4.869], [4.377, 2.289, 0.961], [4.91, 8.648, 4.174], [7.078, 1.639, 0.982], [5.08, 7.913, 6.807], [4.273, 3.051, 6.026], [3.725, 6.42, 4.959], [1.539, 1.808, 0.783], [5.597, 6.345, 9.816], [0.959, 6.677, 5.742], [1.324, 1.548, 5.649], [2.863, 2.9, 3.171], [5.737, 2.567, 8.228], [7.245, 9.565, 5.534], [6.807, 8.776, 8.384]], "O": [[3.527, 0.76, 4.637], [1.098, 4.869, 1.636], [5.306, 10.357, 2.275], [2.795, 5.446, 7.44], [0.42, 5.588, 8.746], [1.447, 0.469, 3.164], [5.079, 7.738, 1.731], [1.607, 4.433, 5.359], [9.498, 8.073, 4.513], [7.57, 9.006, 0.403], [6.978, 5.508, 1.77], [1.893, 9.106, 8.179], [0.916, 3.406, 7.814], [10.022, 8.289, 9.063], [7.793, 0.717, 8.884], [0.38, 2.69, 3.337], [6.61, 4.094, 5.536], [1.994, 7.773, 2.736], [5.538, 0.172, 10.04], [6.786, 4.012, 10.14], [8.729, 2.887, 8.63], [9.79, 5.142, 3.892], [1.55, 9.335, 0.51], [4.016, 8.67, 9.215], [10.166, 9.156, 6.605], [5.391, 3.568, 3.296]], "Si": [[7.524, 5.45, 6.077], [1.653, 1.963, 2.453], [2.412, 5.249, 0.77], [6.962, 9.854, 9.613], [5.787, 8.825, 2.629], [5.614, 2.997, 4.767], [6.2, 9.24, 6.908], [7.718, 0.848, 5.079], [0.009, 5.311, 5.33], [8.994, 1.396, 7.935], [4.564, 1.756, 7.375], [1.122, 7.921, 1.437], [0.246, 9.365, 8.103], [5.518, 1.052, 1.071], [8.481, 1.642, 1.959], [7.908, 4.543, 0.896], [8.702, 9.043, 1.59], [2.454, 5.844, 5.885], [4.141, 3.486, 2.218], [6.901, 5.506, 9.267], [5.211, 7.265, 5.284], [2.016, 0.248, 4.675], [7.874, 8.234, 4.515], [1.766, 4.667, 8.49], [0.439, 8.257, 5.431]]}}, "structure_relaxed_by_dft": {"cubic_cell_side_angstrom": 10.402, "positions_angstrom": {"Al": [[10.237, 4.171, 2.534], [9.997, 6.8, 10.019], [3.531, 9.913, 8.028], [5.04, 0.016, 4.903], [0.471, 0.427, 0.335], [2.629, 2.884, 4.971], [2.967, 2.395, 10.148], [2.414, 8.282, 9.734], [5.368, 6.109, 1.2], [5.605, 4.004, 7.153], [3.077, 7.959, 4.027], [9.435, 4.516, 8.267], [5.338, 7.613, 8.624], [6.995, 2.339, 9.564], [10.03, 1.784, 4.746], [1.393, 1.712, 7.541]], "N": [[6.976, 6.782, 5.079], [1.912, 9.032, 5.075], [7.498, 8.721, 2.913], [8.888, 3.374, 1.599], [9.838, 7.764, 1.327], [6.731, 5.37, 7.58], [3.881, 5.083, 1.636], [0.083, 0.648, 8.537], [3.086, 1.391, 8.316], [8.566, 5.539, 9.844], [4.902, 0.079, 6.885], [9.404, 0.226, 1.376], [1.811, 6.842, 0.221], [2.599, 4.195, 9.812], [8.851, 1.45, 6.259], [8.603, 1.271, 3.695], [9.155, 5.028, 6.445], [6.173, 1.439, 4.863], [4.381, 2.306, 0.944], [4.907, 8.639, 4.174], [7.073, 1.629, 0.982], [5.087, 7.883, 6.805], [4.278, 3.039, 6.014], [3.728, 6.404, 4.932], [1.533, 1.802, 0.77], [5.572, 6.316, 9.795], [0.959, 6.671, 5.738], [1.331, 1.541, 5.651], [2.864, 2.885, 3.155], [5.749, 2.565, 8.203], [7.247, 9.55, 5.543], [6.796, 8.772, 8.39]], "O": [[3.531, 0.757, 4.624], [1.089, 4.858, 1.624], [5.291, 10.353, 2.269], [2.783, 5.446, 7.426], [0.417, 5.592, 8.745], [1.434, 0.465, 3.167], [5.074, 7.74, 1.715], [1.61, 4.424, 5.342], [9.495, 8.072, 4.506], [7.544, 9.009, 0.419], [6.963, 5.508, 1.771], [1.889, 9.103, 8.174], [0.913, 3.403, 7.809], [9.997, 8.275, 9.045], [7.786, 0.722, 8.883], [0.38, 2.689, 3.339], [6.607, 4.083, 5.523], [1.989, 7.774, 2.735], [5.526, 0.2, 10.016], [6.781, 4.003, 10.133], [8.73, 2.888, 8.637], [9.787, 5.158, 3.881], [1.531, 9.332, 0.503], [4.007, 8.663, 9.211], [10.16, 9.151, 6.597], [5.387, 3.56, 3.286]], "Si": [[7.53, 5.436, 6.062], [1.646, 1.953, 2.441], [2.407, 5.253, 0.772], [6.949, 9.852, 9.612], [5.776, 8.821, 2.626], [5.615, 2.98, 4.752], [6.197, 9.221, 6.91], [7.72, 0.839, 5.078], [0.013, 5.304, 5.323], [8.986, 1.399, 7.938], [4.568, 1.752, 7.365], [1.108, 7.92, 1.44], [0.241, 9.357, 8.099], [5.507, 1.058, 1.07], [8.473, 1.637, 1.963], [7.9, 4.543, 0.898], [8.685, 9.034, 1.597], [2.457, 5.838, 5.868], [4.136, 3.487, 2.209], [6.89, 5.499, 9.254], [5.214, 7.247, 5.28], [2.022, 0.243, 4.673], [7.866, 8.225, 4.515], [1.763, 4.67, 8.484], [0.445, 8.252, 5.423]]}}, "run_times": ["melt and quench on the learned potential PET-MAD-S 1.6 (with VASP's single points, to correct its pressure), 6 runs (99 to 104 atoms): 3,197 to 7,236 s each on 4 vCPUs (AMD EPYC, Intel Xeon).", "r²SCAN+rVV10 relaxation in VASP, 6 runs (99 to 104 atoms): 175 to 332 s each on 16 vCPUs (AMD EPYC, Intel Xeon).", "r²SCAN response to a field in VASP, 4 runs (99 to 104 atoms): 407 to 965 s each on 16 vCPUs (AMD EPYC, Intel Xeon).", "r²SCAN+rVV10 force constants in VASP, 4 runs (99 to 104 atoms): 451 to 837 s each on 16 vCPUs (AMD EPYC).", "r²SCAN+rVV10 elastic constants in VASP, 6 runs (99 to 104 atoms): 458 to 813 s each on 16 vCPUs (AMD EPYC, Intel Xeon).", "HSE06 levels in VASP, 4 runs (99 to 104 atoms): 74 to 131 s each on 16 vCPUs (AMD EPYC, Intel Xeon).", "r²SCAN optical spectrum in VASP, 4 runs (99 to 104 atoms): 268 to 602 s each on 16 vCPUs (AMD EPYC, Intel Xeon)."]}